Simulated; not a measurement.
{"series": "elimination from an adsorbed fragment, as the reaction changes (crystal: 4H-SiC; face: (000-1) with bilayer steps; cover of the other sites: H; site: an atom of a step's edge and a top atom bonded to it)", "what_changes": "the reaction", "about": "These values are gathered from the members' own records, and the series may have further members that aren't given here. A pair of members is compared in the methods that have both. The methods disagree on it if two put it in opposite orders, each by more than any stated margin, and it's otherwise too close to tell if one is within that margin. Signs are counted likewise. A percentage is null where the mean size is within the margin. Agreement between methods doesn't show that they're right.", "quantities": [{"quantity": "the barrier from the lowest earlier minimum on the surface to the saddle, in eV", "methods_and_checks": ["Plane-wave PAW DFT on slabs in the DFT code, with no zero-point terms. A learned potential proposed the structures, r²SCAN+rVV10 converged them, and any other method is a single point on those. This sort of step hasn't been checked against measurements. Where 17 of our saddles' energies from the gas were set against experiments, mostly for small molecules on silicon and metals, r²SCAN+rVV10 was off by 0.38 eV on average (70% of their mean size), and too low in 16. On the same structures the error was 0.30 eV (55%) in rev-vdW-DF2, 0.28 eV (51%) in RPBE. RPBE has no dispersion term, so can put a state that dispersion binds, as it does a large adsorbed molecule, far too high. The methods' agreement is therefore also counted without it. A value “on a cluster” is a hybrid's on the slab, corrected to the named method on a cluster that is cut from it, and so isn't independent of that hybrid's."], "members": [{"member": "CH₃* + H* → CH₂* + H₂(g), at an atom of a step's edge and a top atom bonded to it (Si–CH₃ and C–H)", "r²SCAN+rVV10": 4.43, "HSE06-D3(BJ)": 4.67, "rev-vdW-DF2": 4.36, "RPBE": 4.4, "ωB97M-V": 4.96}, {"member": "SiH₂Cl* + H* → SiH₂* + HCl(g), at an atom of a step's edge and a top atom bonded to it (Si–SiH₂Cl and C–H)", "r²SCAN+rVV10": 2.85, "CCSD(T) on a cluster": 3.09, "HSE06-D3(BJ)": 2.88, "rev-vdW-DF2": 2.75, "RPBE": 2.77, "ωB97M-V": 3.01}, {"member": "SiH₃* + H* → SiH₂* + H₂(g), at an atom of a step's edge and a top atom bonded to it (Si–SiH₃ and C–H)", "r²SCAN+rVV10": 3.75, "CCSD(T) on a cluster": 4.11, "HSE06-D3(BJ)": 3.83, "rev-vdW-DF2": 3.66, "RPBE": 3.62, "ωB97M-V": 4.07}], "agreement": {"margin": 0.03, "all methods but RPBE and CCSD(T) on a cluster": {"on_each_member's_sign": {"agree": 3, "disagree": 0}, "on_each_pair's_order": {"agree": 3, "disagree": 0}}, "all methods": {"on_each_member's_sign": {"agree": 3, "disagree": 0}, "on_each_pair's_order": {"agree": 3, "disagree": 0}}, "HSE06-D3(BJ) against r²SCAN+rVV10": {"on_each_member's_sign": {"agree": 3, "disagree": 0}, "on_each_pair's_order": {"agree": 3, "disagree": 0}, "mean_difference": 0.117, "mean_absolute_difference_as_percent_of_the_mean_size": 3.2, "mean_absolute_difference_in_changes_between_members_as_percent_of_their_mean_size": 13.3}, "rev-vdW-DF2 against r²SCAN+rVV10": {"on_each_member's_sign": {"agree": 3, "disagree": 0}, "on_each_pair's_order": {"agree": 3, "disagree": 0}, "mean_difference": -0.0867, "mean_absolute_difference_as_percent_of_the_mean_size": 2.4, "mean_absolute_difference_in_changes_between_members_as_percent_of_their_mean_size": 1.9}, "ωB97M-V against r²SCAN+rVV10": {"on_each_member's_sign": {"agree": 3, "disagree": 0}, "on_each_pair's_order": {"agree": 3, "disagree": 0}, "mean_difference": 0.337, "mean_absolute_difference_as_percent_of_the_mean_size": 9.2, "mean_absolute_difference_in_changes_between_members_as_percent_of_their_mean_size": 23.4}, "RPBE against r²SCAN+rVV10": {"on_each_member's_sign": {"agree": 3, "disagree": 0}, "on_each_pair's_order": {"agree": 3, "disagree": 0}, "mean_difference": -0.08, "mean_absolute_difference_as_percent_of_the_mean_size": 2.2, "mean_absolute_difference_in_changes_between_members_as_percent_of_their_mean_size": 6.3}, "CCSD(T) on a cluster against r²SCAN+rVV10": {"on_each_member's_sign": {"agree": 2, "disagree": 0}, "on_each_pair's_order": {"agree": 1, "disagree": 0}, "mean_difference": 0.3, "mean_absolute_difference_as_percent_of_the_mean_size": 9.1, "mean_absolute_difference_in_changes_between_members_as_percent_of_their_mean_size": 13.3}}}, {"quantity": "the largest rise on the whole way from the reactants to the products, any desorption included, in eV", "methods_and_checks": ["Plane-wave PAW DFT on slabs in the DFT code, with no zero-point terms. A learned potential proposed the structures, r²SCAN+rVV10 converged them, and any other method is a single point on those. This sort of step hasn't been checked against measurements. Where 17 of our saddles' energies from the gas were set against experiments, mostly for small molecules on silicon and metals, r²SCAN+rVV10 was off by 0.38 eV on average (70% of their mean size), and too low in 16. On the same structures the error was 0.30 eV (55%) in rev-vdW-DF2, 0.28 eV (51%) in RPBE. RPBE has no dispersion term, so can put a state that dispersion binds, as it does a large adsorbed molecule, far too high. The methods' agreement is therefore also counted without it. A value “on a cluster” is a hybrid's on the slab, corrected to the named method on a cluster that is cut from it, and so isn't independent of that hybrid's."], "members": [{"member": "CH₃* + H* → CH₂* + H₂(g), at an atom of a step's edge and a top atom bonded to it (Si–CH₃ and C–H)", "r²SCAN+rVV10": 4.43, "HSE06-D3(BJ)": 4.67, "rev-vdW-DF2": 4.36, "RPBE": 4.4, "ωB97M-V": 4.96}, {"member": "SiH₂Cl* + H* → SiH₂* + HCl(g), at an atom of a step's edge and a top atom bonded to it (Si–SiH₂Cl and C–H)", "r²SCAN+rVV10": 3.01, "CCSD(T) on a cluster": 3.09, "HSE06-D3(BJ)": 3.08, "rev-vdW-DF2": 2.9, "RPBE": 2.77, "ωB97M-V": 3.08}, {"member": "SiH₃* + H* → SiH₂* + H₂(g), at an atom of a step's edge and a top atom bonded to it (Si–SiH₃ and C–H)", "r²SCAN+rVV10": 3.75, "CCSD(T) on a cluster": 4.11, "HSE06-D3(BJ)": 3.83, "rev-vdW-DF2": 3.66, "RPBE": 3.62, "ωB97M-V": 4.07}], "agreement": {"margin": 0.03, "all methods but RPBE and CCSD(T) on a cluster": {"on_each_member's_sign": {"agree": 3, "disagree": 0}, "on_each_pair's_order": {"agree": 3, "disagree": 0}}, "all methods": {"on_each_member's_sign": {"agree": 3, "disagree": 0}, "on_each_pair's_order": {"agree": 3, "disagree": 0}}, "HSE06-D3(BJ) against r²SCAN+rVV10": {"on_each_member's_sign": {"agree": 3, "disagree": 0}, "on_each_pair's_order": {"agree": 3, "disagree": 0}, "mean_difference": 0.13, "mean_absolute_difference_as_percent_of_the_mean_size": 3.5, "mean_absolute_difference_in_changes_between_members_as_percent_of_their_mean_size": 12.0}, "rev-vdW-DF2 against r²SCAN+rVV10": {"on_each_member's_sign": {"agree": 3, "disagree": 0}, "on_each_pair's_order": {"agree": 3, "disagree": 0}, "mean_difference": -0.09, "mean_absolute_difference_as_percent_of_the_mean_size": 2.4, "mean_absolute_difference_in_changes_between_members_as_percent_of_their_mean_size": 2.8}, "ωB97M-V against r²SCAN+rVV10": {"on_each_member's_sign": {"agree": 3, "disagree": 0}, "on_each_pair's_order": {"agree": 3, "disagree": 0}, "mean_difference": 0.307, "mean_absolute_difference_as_percent_of_the_mean_size": 8.2, "mean_absolute_difference_in_changes_between_members_as_percent_of_their_mean_size": 32.4}, "RPBE against r²SCAN+rVV10": {"on_each_member's_sign": {"agree": 3, "disagree": 0}, "on_each_pair's_order": {"agree": 3, "disagree": 0}, "mean_difference": -0.133, "mean_absolute_difference_as_percent_of_the_mean_size": 3.6, "mean_absolute_difference_in_changes_between_members_as_percent_of_their_mean_size": 14.8}, "CCSD(T) on a cluster against r²SCAN+rVV10": {"on_each_member's_sign": {"agree": 2, "disagree": 0}, "on_each_pair's_order": {"agree": 1, "disagree": 0}, "mean_difference": 0.22, "mean_absolute_difference_as_percent_of_the_mean_size": 6.5, "mean_absolute_difference_in_changes_between_members_as_percent_of_their_mean_size": 37.8}}}, {"quantity": "the reaction energy, in eV", "methods_and_checks": ["Plane-wave PAW DFT on slabs in the DFT code, with no zero-point terms. A learned potential proposed the structures, r²SCAN+rVV10 converged them, and any other method is a single point on those. This sort of step hasn't been checked against measurements. Where 17 of our saddles' energies from the gas were set against experiments, mostly for small molecules on silicon and metals, r²SCAN+rVV10 was off by 0.38 eV on average (70% of their mean size), and too low in 16. On the same structures the error was 0.30 eV (55%) in rev-vdW-DF2, 0.28 eV (51%) in RPBE. RPBE has no dispersion term, so can put a state that dispersion binds, as it does a large adsorbed molecule, far too high. The methods' agreement is therefore also counted without it. A value “on a cluster” is a hybrid's on the slab, corrected to the named method on a cluster that is cut from it, and so isn't independent of that hybrid's."], "members": [{"member": "CH₃* + H* → CH₂* + H₂(g), at an atom of a step's edge and a top atom bonded to it (Si–CH₃ and C–H)", "r²SCAN+rVV10": 3.3, "CCSD(T) on a cluster": 3.35, "HSE06-D3(BJ)": 3.35, "rev-vdW-DF2": 3.08, "RPBE": 2.9, "ωB97M-V": 3.38}, {"member": "SiH₂Cl* + H* → SiH₂* + HCl(g), at an atom of a step's edge and a top atom bonded to it (Si–SiH₂Cl and C–H)", "r²SCAN+rVV10": 3.01, "CCSD(T) on a cluster": 3.06, "HSE06-D3(BJ)": 3.08, "rev-vdW-DF2": 2.9, "RPBE": 2.53, "ωB97M-V": 3.08}, {"member": "SiH₃* + H* → SiH₂* + H₂(g), at an atom of a step's edge and a top atom bonded to it (Si–SiH₃ and C–H)", "r²SCAN+rVV10": 2.08, "CCSD(T) on a cluster": 2.18, "HSE06-D3(BJ)": 2.18, "rev-vdW-DF2": 1.99, "RPBE": 1.8, "ωB97M-V": 2.18}], "agreement": {"margin": 0.03, "all methods but CCSD(T) on a cluster and RPBE": {"on_each_member's_sign": {"agree": 3, "disagree": 0}, "on_each_pair's_order": {"agree": 3, "disagree": 0}}, "all methods": {"on_each_member's_sign": {"agree": 3, "disagree": 0}, "on_each_pair's_order": {"agree": 3, "disagree": 0}}, "HSE06-D3(BJ) against r²SCAN+rVV10": {"on_each_member's_sign": {"agree": 3, "disagree": 0}, "on_each_pair's_order": {"agree": 3, "disagree": 0}, "mean_difference": 0.0733, "mean_absolute_difference_as_percent_of_the_mean_size": 2.6, "mean_absolute_difference_in_changes_between_members_as_percent_of_their_mean_size": 4.1}, "rev-vdW-DF2 against r²SCAN+rVV10": {"on_each_member's_sign": {"agree": 3, "disagree": 0}, "on_each_pair's_order": {"agree": 3, "disagree": 0}, "mean_difference": -0.14, "mean_absolute_difference_as_percent_of_the_mean_size": 5.0, "mean_absolute_difference_in_changes_between_members_as_percent_of_their_mean_size": 10.7}, "ωB97M-V against r²SCAN+rVV10": {"on_each_member's_sign": {"agree": 3, "disagree": 0}, "on_each_pair's_order": {"agree": 3, "disagree": 0}, "mean_difference": 0.0833, "mean_absolute_difference_as_percent_of_the_mean_size": 3.0, "mean_absolute_difference_in_changes_between_members_as_percent_of_their_mean_size": 2.5}, "CCSD(T) on a cluster against r²SCAN+rVV10": {"on_each_member's_sign": {"agree": 3, "disagree": 0}, "on_each_pair's_order": {"agree": 3, "disagree": 0}, "mean_difference": 0.0667, "mean_absolute_difference_as_percent_of_the_mean_size": 2.4, "mean_absolute_difference_in_changes_between_members_as_percent_of_their_mean_size": 4.1}, "RPBE against r²SCAN+rVV10": {"on_each_member's_sign": {"agree": 3, "disagree": 0}, "on_each_pair's_order": {"agree": 3, "disagree": 0}, "mean_difference": -0.387, "mean_absolute_difference_as_percent_of_the_mean_size": 13.8, "mean_absolute_difference_in_changes_between_members_as_percent_of_their_mean_size": 16.4}}}]}